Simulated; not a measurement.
{"material": "amorphous Sc₂O₃", "defect": "interstitial F", "method": "These results are calculated by density functional theory, in the hybrid HSE06 unless a key names another functional. The film is modelled by 6 periodic cells, with no surface, which were chosen from 11 for a low energy and a wide gap. First the learned potential PET-MAD-S 1.6 quenched them from the melt at about 300 K/ps, with springs to keep hot anions from pairing. r²SCAN then aged each by keeping whichever of over 100 local disturbances lowered it, and r²SCAN+rVV10 relaxed it to zero stress. Plain r²SCAN then relaxed its atoms once more. Each site is a random hollow of a cell. The film only relaxes about the defect, and isn't melted or annealed with it, so an impurity that was there during growth may be bonded otherwise. The search can move the defect by a bond or more, and to another place at each charge. Our plane-wave PAW DFT code relaxed each charge at fixed volume and spin, first in r²SCAN (500 eV) from distorted starts and from the neighbouring charges' structures, and then in HSE06 (450 eV) from the best of those, at Γ. Spin–orbit coupling and zero-point motion are left out. Charged cells have Kumagai and Oba's correction, and vertical levels that of Gake et al., both in our own code, with the film's dielectric constants from perturbation theory in r²SCAN, at Γ in one to three of its cells.", "known_error": "In our tests, mostly on vacancies, H and main-group guests in oxides and nitrides, a site's thermodynamic level in HSE06 moved by 0.05 eV in VASP at the same structures (root mean square), by 0.2 in a cell four times as large, and by 0.2 with 60% more starts, which moved a mean of six sites by 0.1. Most hardly moved, and a few by 1 eV or more. Those starts moved HSE06's vertical levels by 0.4 eV, and formation energies in both HSE06 and r²SCAN by 0.2, apart from two sites in Si₃N₄. Where we compared them, HSE06's gaps of such cells lay from about 1.5 eV under measured ones (SiO₂ and AlN) to about 1 over (Nb₂O₅), so whether a level near an edge is in a real film's gap isn't settled.", "check_against_measurements": "In HSE06, eleven vertical levels in amorphous oxides were 0.9 eV from measured absorption, photoemission and detrapping energies (root mean square), which misses our bar of 0.6, though an absorption also has the attraction that these leave out. The error in a change was 1.2 eV, against 2.1 for predicting none. HSE06's thermodynamic levels in two silicate glasses failed against redox potentials in melts: under 80% of pairs were in order, and changes were worse than predicting none. A melt compensates each charge and these cells don't, and the errors follow the defect's charge, by about 1 eV for each unit.", "definitions": "A level is the Fermi level at which two relaxed charges are equal in energy, whatever barrier lies between them. A vertical level keeps the atoms of its first charge, and has no attraction between electron and hole. Each method's edges are its own highest filled and lowest empty levels of the same cell with nothing added. They can be tail states, and they and the film's own traps can lie on the miscoordinated atoms that a fast quench leaves. U is the level at which a charge gains an electron less that at which it loses one. It is given only at sites where every carrier is on or beside the defect, so its mean needn't be the difference of the mean levels. A carrier counts as spread if under about half of it lies in a sphere of 15 atoms' volume. So small a cell can't hold a shallow, hydrogen-like state. A state with no unpaired electron is spin-restricted. Each method has its own state of each charge, which is the lowest that it found, except that one with a spread carrier has to be 0.7 eV lower to count, and one with a carrier trapped elsewhere 0.5 eV. Charges that weren't tried can be lower, as the film itself can trap further carriers. A bond is any contact within 0.45 Å of the covalent radii's sum that no third atom bridges at over 80°. Formation energies have the Fermi level at the method's own valence edge, and exchange atoms with F₂ molecules. They leave out what the glass itself gained, where undoing the defect shows a gain. An atom's spin or share is that in its Voronoi cell.", "charges_tried": ["0", "−1"], "site": "6 of 6", "place_angstrom": [6.65, -0.12, 7.15], "the_host_cells_atoms_by_number_of_bonds_in_r2scan": {"O": {"3": 11, "4": 47, "5": 5}, "Sc": {"5": 11, "6": 26, "7": 5}}, "structure_before_relaxing_made_from_the_r2scan_host": {"lattice_angstrom": [[10.749, 0.004, 0.119], [0.006, 10.828, -0.389], [0.119, -0.389, 11.073]], "positions_angstrom": {"O1": [7.87, 3.09, 1.65], "O2": [8.05, 6.37, 4.39], "O3": [10.41, 5.9, 5.78], "O4": [9.61, 8.1, 2.52], "O5": [0.47, 0.42, 10.65], "O6": [5.82, 0.09, 9.94], "O7": [10.68, 8.54, 6.09], "O8": [8.49, 8.98, 4.66], "O9": [9.65, 0.44, 4.93], "O10": [7.33, 9.63, 2.13], "O11": [8.49, 6.71, 7.61], "O12": [3.04, 10.02, 10.82], "O13": [5.06, 10.69, 5.31], "O14": [1.41, 7.15, 3.74], "O15": [2.46, 1.36, 5.03], "O16": [10.0, 0.78, 2.23], "O17": [8.26, 1.19, 7.16], "O18": [8.86, 2.32, 9.85], "O19": [8.72, 3.81, 4.57], "O20": [0.76, 10.02, 3.03], "O21": [8.19, 4.95, 10.36], "O22": [0.47, 8.38, 8.57], "O23": [3.87, 9.91, 2.3], "O24": [2.87, 8.77, 5.28], "O25": [8.31, 9.67, 8.05], "O26": [4.74, 6.94, 1.35], "O27": [3.66, 5.22, 3.93], "O28": [5.63, 8.47, 4.0], "O29": [10.45, 9.1, -0.01], "O30": [10.24, 5.45, 3.1], "O31": [7.9, 7.93, 10.43], "O32": [3.59, 4.81, 8.78], "O33": [10.65, 6.36, 0.24], "O34": [5.71, 0.81, 1.76], "O35": [0.77, 2.86, 8.81], "O36": [5.37, 4.53, 0.22], "O37": [4.52, 6.53, 6.08], "O38": [5.31, 8.5, 7.76], "O39": [2.96, -0.4, 8.24], "O40": [6.33, 2.83, 9.13], "O41": [6.06, 6.21, 9.04], "O42": [3.1, 2.01, 10.81], "O43": [4.62, 3.0, 5.43], "O44": [2.4, 5.02, 1.35], "O45": [8.42, 0.02, 10.83], "O46": [0.68, 5.55, 8.78], "O47": [0.11, 0.12, 7.93], "O48": [1.96, 4.44, 5.77], "O49": [3.23, 2.32, 8.07], "O50": [1.15, 3.18, 3.33], "O51": [1.83, 8.14, 1.21], "O52": [6.68, 4.62, 6.57], "O53": [9.13, 4.09, 7.77], "O54": [2.13, 7.05, 7.15], "O55": [10.56, 2.51, 5.88], "O56": [5.52, 8.52, 10.67], "O57": [10.68, 3.56, 0.59], "O58": [6.91, 1.3, 4.12], "O59": [7.58, 6.55, 1.63], "O60": [3.23, 7.63, 9.7], "O61": [6.18, 4.54, 3.26], "O62": [4.07, 2.88, 2.43], "O63": [1.91, 1.2, 2.07], "Sc64": [10.06, 7.41, 4.41], "Sc65": [0.09, 4.18, 4.66], "Sc66": [9.51, 1.89, 0.65], "Sc67": [7.46, 0.83, 9.07], "Sc68": [2.32, 8.95, 3.33], "Sc69": [8.28, 4.92, 2.87], "Sc70": [6.18, 2.53, 2.78], "Sc71": [9.14, 7.6, 0.65], "Sc72": [4.33, 9.62, 9.21], "Sc73": [4.37, 3.19, 9.66], "Sc74": [5.67, 10.42, 3.31], "Sc75": [9.24, 10.09, 2.96], "Sc76": [8.39, 1.95, 5.29], "Sc77": [3.9, 1.34, 6.37], "Sc78": [4.17, 6.64, 8.16], "Sc79": [3.02, 3.25, 4.24], "Sc80": [0.97, 10.42, 0.84], "Sc81": [5.35, 4.88, 5.12], "Sc82": [6.25, 6.8, 0.02], "Sc83": [10.0, 2.2, 7.77], "Sc84": [7.33, 7.86, 3.26], "Sc85": [7.17, 3.7, -0.13], "Sc86": [10.22, 4.27, 10.02], "Sc87": [0.98, 6.3, 1.9], "Sc88": [4.82, 8.74, 5.77], "Sc89": [7.22, 7.95, 8.52], "Sc90": [1.62, 9.13, 6.96], "Sc91": [6.76, 10.26, 0.19], "Sc92": [7.28, 4.61, 8.44], "Sc93": [1.68, 3.15, 1.28], "Sc94": [10.01, 9.87, 9.41], "Sc95": [1.87, 1.11, 9.23], "Sc96": [1.27, 7.26, 10.09], "Sc97": [8.44, 5.31, 6.04], "Sc98": [4.36, 5.07, 1.99], "Sc99": [3.74, 8.54, 0.66], "Sc100": [0.73, 1.2, 3.98], "Sc101": [2.01, 4.13, 7.79], "Sc102": [3.73, 1.02, 1.32], "Sc103": [9.27, 10.05, 6.22], "Sc104": [10.61, 6.81, 7.54], "Sc105": [2.6, 6.42, 5.29], "F106": [6.65, -0.12, 7.15]}}, "gap_in_hse06_ev": 5.51, "gap_in_r2scan_ev": 4.24, "levels": [{"charges": "0/−1", "above_valence_edge_in_hse06_ev": 1.1, "below_conduction_edge_in_hse06_ev": 4.41, "above_valence_edge_in_r2scan_ev": 0.39, "notes_on_hse06": ["Here the spin changes on the atoms beside the F, and hardly on the F itself."]}], "vertical_levels": [{"from_charge": "0", "to_charge": "−1", "above_valence_edge_in_hse06_ev": 2.99, "below_conduction_edge_in_hse06_ev": 2.52}], "states_in_hse06": [{"charge": "0", "unpaired_electrons": 1, "carriers": "on or beside the defect", "lowest_of_the_charges_tried_at_fermi_levels": "below 1.10 eV", "formation_energy_in_hse06_ev": -1.91, "formation_energy_in_r2scan_ev": -2.2, "bonds_of_the_added_F": "Sc at 2.05, Sc at 2.15 Å", "atoms_with_most_spin": [{"atom": "O6", "spin": 0.77, "from_the_added_atom_angstrom": 2.6, "bonds": "Sc at 2.17, Sc at 2.42, Sc at 2.49, Sc at 2.73, Sc at 2.75 Å"}, {"atom": "O34", "spin": 0.15, "from_the_added_atom_angstrom": 4.4, "bonds": "Sc at 2.07, Sc at 2.08, Sc at 2.10, Sc at 2.19 Å"}], "unpaired_electrons_tried_in_either_method": [1], "starts": {"HSE06": 1, "r²SCAN": 18}, "largest_force_ev_per_angstrom": 0.04, "relaxed_positions_of_atoms_that_moved_over_0.15_angstrom": {"O6": [5.89, 1.33, 10.9], "O21": [8.11, 4.82, 10.39], "O26": [4.83, 7.0, 1.22], "O31": [7.77, 7.87, 10.55], "O34": [5.72, 0.75, 1.9], "O39": [2.8, -0.38, 8.17], "O56": [5.47, 9.11, 10.51], "Sc72": [4.18, 9.63, 9.05], "Sc82": [6.38, 6.52, 0.05], "Sc85": [7.03, 3.48, -0.13], "Sc91": [6.89, 10.24, 0.38], "Sc99": [3.83, 8.62, 0.56], "Sc102": [3.83, 1.14, 1.16], "F106": [5.47, 0.28, 8.56]}}, {"charge": "−1", "unpaired_electrons": 0, "lowest_of_the_charges_tried_at_fermi_levels": "above 1.10 eV", "formation_energy_in_hse06_ev": -0.8, "formation_energy_in_r2scan_ev": -1.81, "correction_included_in_hse06_ev": 0.03, "bonds_of_the_added_F": "Sc at 2.07, Sc at 2.26, Sc at 2.43 Å", "unpaired_electrons_tried_in_either_method": [0], "starts": {"HSE06": 2, "r²SCAN": 13}, "largest_force_ev_per_angstrom": 0.038, "relaxed_positions_of_atoms_that_moved_over_0.15_angstrom": {"O2": [8.2, 6.42, 4.44], "O4": [9.55, 8.38, 2.75], "O6": [6.08, 0.94, 10.7], "O8": [8.08, 9.28, 4.76], "O9": [9.9, 0.34, 5.06], "O10": [7.23, 9.52, 2.11], "O13": [4.98, 10.6, 5.17], "O16": [10.15, 0.91, 2.45], "O18": [8.67, 1.9, 9.82], "O20": [1.16, 10.05, 2.9], "O21": [8.06, 4.59, 10.42], "O23": [4.05, 9.57, 2.24], "O25": [8.15, 9.77, 8.23], "O26": [4.93, 6.87, 1.14], "O28": [5.58, 8.22, 4.03], "O29": [10.65, 9.14, 0.04], "O31": [7.97, 7.59, 10.46], "O33": [10.57, 6.47, 0.32], "O34": [5.59, 0.8, 2.15], "O36": [5.34, 4.4, 0.15], "O39": [2.71, -0.48, 8.27], "O40": [6.22, 2.88, 8.89], "O43": [4.89, 2.89, 5.14], "O45": [8.66, -0.3, 11.36], "O47": [-0.01, 0.21, 8.06], "O49": [3.12, 2.34, 7.96], "O51": [2.05, 7.96, 1.12], "O53": [9.09, 4.12, 7.93], "O55": [10.52, 2.61, 6.04], "O56": [5.64, 8.93, 10.39], "O58": [7.37, 1.1, 4.02], "O59": [7.79, 6.55, 1.72], "O60": [3.26, 7.74, 9.59], "O62": [4.19, 2.98, 2.37], "O63": [2.13, 1.28, 1.99], "Sc64": [10.18, 7.31, 4.37], "Sc66": [9.48, 1.83, 0.81], "Sc67": [7.15, 0.85, 8.83], "Sc68": [2.52, 8.78, 3.23], "Sc70": [6.2, 2.51, 3.08], "Sc71": [9.21, 7.88, 0.81], "Sc72": [4.2, 9.64, 9.07], "Sc74": [5.66, 10.25, 3.32], "Sc75": [8.93, 10.36, 3.1], "Sc76": [8.65, 1.95, 5.3], "Sc77": [4.06, 1.37, 6.33], "Sc80": [1.18, 10.49, 0.84], "Sc82": [6.56, 6.43, 0.05], "Sc83": [9.86, 2.17, 7.96], "Sc85": [6.93, 3.22, -0.14], "Sc86": [10.14, 4.38, 10.11], "Sc89": [7.14, 7.95, 8.68], "Sc91": [6.71, 10.53, 0.36], "Sc99": [3.95, 8.5, 0.51], "Sc100": [0.89, 1.09, 3.92], "Sc102": [3.91, 1.25, 1.1], "F106": [5.24, 0.36, 8.2]}}]}